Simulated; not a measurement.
{"formula": "Ag4HfSe4", "space_group": "I-42m", "property": "infrared spectrum", "method": {"name": "r²SCAN+rVV10, from the harmonic vibrations at Γ and the Born charges, with the response to a field in r²SCAN", "program": "dft", "known_error": "In our tests of r²SCAN on 200 measured infrared and Raman lines of 41 crystals, half of the frequencies were within 1.6% and nine in ten within 7%, soft ones worst, but no intensity was compared with a measurement."}, "notes": ["By symmetry, the optical modes are 3A1 + B1, seen in Raman spectra alone; 4B2 + 7E, seen in both Raman and infrared spectra; and 2A2, seen in neither.", "Only a few kinds of bond are examined in naming a mode's motion, so it may also stretch others.", "The lines are at their harmonic, transverse frequencies. Stability away from Γ wasn't calculated. Intensities are areas, averaged over directions and for a mole of the formula as it's written. A relative one has the largest as 100, and is null where symmetry forbids the line. Brackets give the direction of the field that is absorbed. Only the main shares of the kinetic energy are given.", "The values leave out spin–orbit coupling.", "The remaining notes are on the crystal's structure and ground state.", "r²SCAN+rVV10 puts Cu's and Ag's filled d levels too high, so such a compound's gap is typically 0.6 to 1.1 eV too narrow, and can close."], "caution": "Some of these results are doubtful; see the notes after them.", "values": {"infrared_active_lines": 11, "strongest_line_cm-1": 241, "its_intensity_km_per_mol": 288, "total_intensity_km_per_mol": 590, "highest_polar_longitudinal_frequency_cm-1": 251, "lines": [{"frequency_cm-1": 14, "symmetry": "E (⊥ c)", "relative_intensity": 0, "raman_active": true, "kinetic_energy": "Ag 73%, Se 27%"}, {"frequency_cm-1": 29, "symmetry": "A2", "relative_intensity": null, "raman_active": false, "kinetic_energy": "Ag 76%, Se 24%"}, {"frequency_cm-1": 62, "symmetry": "A1", "relative_intensity": null, "raman_active": true, "kinetic_energy": "Ag 85%, Se 15%"}, {"frequency_cm-1": 70, "symmetry": "E (⊥ c)", "relative_intensity": 0, "raman_active": true, "kinetic_energy": "Ag 83%, Se 15%"}, {"frequency_cm-1": 83, "symmetry": "B2 (∥ c)", "relative_intensity": 0, "raman_active": true, "kinetic_energy": "Ag 79%, Hf 18%"}, {"frequency_cm-1": 88, "symmetry": "E (⊥ c)", "relative_intensity": 3, "raman_active": true, "kinetic_energy": "Ag 78%, Hf 19%"}, {"frequency_cm-1": 102, "symmetry": "B2 (∥ c)", "relative_intensity": 9, "raman_active": true, "kinetic_energy": "Ag 58%, Hf 27%"}, {"frequency_cm-1": 112, "symmetry": "E (⊥ c)", "relative_intensity": 7, "raman_active": true, "kinetic_energy": "Ag 57%, Hf 27%, Se 15%"}, {"frequency_cm-1": 146, "symmetry": "E (⊥ c)", "relative_intensity": 0, "raman_active": true, "kinetic_energy": "Se 72%, Ag 27%", "motion": "stretches Ag–Se"}, {"frequency_cm-1": 148, "symmetry": "B2 (∥ c)", "relative_intensity": 13, "raman_active": true, "kinetic_energy": "Se 79%, Ag 15%", "motion": "stretches Ag–Se"}, {"frequency_cm-1": 148, "symmetry": "B1", "relative_intensity": null, "raman_active": true, "kinetic_energy": "Se 100%"}, {"frequency_cm-1": 149, "symmetry": "A2", "relative_intensity": null, "raman_active": false, "kinetic_energy": "Se 76%, Ag 24%", "motion": "stretches Ag–Se"}, {"frequency_cm-1": 156, "symmetry": "A1", "relative_intensity": null, "raman_active": true, "kinetic_energy": "Se 87%", "motion": "stretches Ag–Se"}, {"frequency_cm-1": 157, "symmetry": "E (⊥ c)", "relative_intensity": 28, "raman_active": true, "kinetic_energy": "Se 65%, Ag 31%", "motion": "stretches Ag–Se"}, {"frequency_cm-1": 236, "symmetry": "A1", "relative_intensity": null, "raman_active": true, "kinetic_energy": "Se 98%", "motion": "stretches Ag–Se and Hf–Se"}, {"frequency_cm-1": 239, "symmetry": "B2 (∥ c)", "relative_intensity": 43, "raman_active": true, "kinetic_energy": "Se 69%, Hf 29%", "motion": "stretches Hf–Se"}, {"frequency_cm-1": 241, "symmetry": "E (⊥ c)", "relative_intensity": 100, "raman_active": true, "kinetic_energy": "Se 68%, Hf 28%", "motion": "stretches Hf–Se and Ag–Se"}]}, "structure": {"cell": {"a": 6.243, "c": 11.747}, "sites": [["Ag", "4c", 0, 0.5, 0], ["Ag", "4e", 0, 0, 0.2668], ["Hf", "2a", 0, 0, 0], ["Se", "8i", 0.2349, 0.2349, 0.125]], "relaxed_in": "r²SCAN+rVV10", "starting_structure": "a calculated one from the Alexandria database"}, "ground_state": {"method": "r²SCAN+rVV10", "program": "dft", "energy_above_hull_meV_per_atom": 95, "magnetic_order": "none"}, "notes_on_the_results": {"notes": ["The Born charges, as means over directions and each element's atoms, are 0.92 for Ag, 2.18 for Hf and −1.47 for Se. A line's dipole needn't follow from the mean Born charges, since their principal values run from 0.65 to 1.35 for Ag and from −2.59 to −0.88 for Se.", "The lowest vibration at Γ, at 14 cm⁻¹, is too near zero to tell whether the crystal would distort."]}, "run_times": {"this_property": ["r²SCAN+rVV10 finite-difference Γ-point phonons with their ground state (9 atoms, 75 k-points): 57 s on 16 vCPUs (Intel Xeon).", "r²SCAN DFPT permittivity and Born charges with their ground state (9 atoms, 75 k-points, further k-points of its own for the field's response): 24 s on 16 vCPUs (AMD EPYC).", "Together these used 22 vCPU-minutes."]}}